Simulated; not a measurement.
{"formula": "HfZrV2As2", "space_group": "I4mm", "property": "Bader charges", "method": {"name": "r²SCAN, with Bader's analysis of the density", "program": "our DFT code", "known_error": "In our tests on over 100 crystals, our DFT code's and VASP's mean charges of an element differed by 0.01 e in the median, and by about 0.3 e at most, in perchlorates, where our DFT code's match a calculation with all the electrons."}, "notes": ["A Bader charge is not an oxidation state: in a salt it's usually smaller, and in an alloy it also counts how the atoms share the space.", "Our own script averages the atoms' charges, and gives any maximum of the density on a bond between two like atoms of a non-metal or metalloid to those atoms.", "Electrons between the atoms, as in an electride, count as an atom's unless the density has a maximum there.", "The values leave out spin–orbit coupling."], "caution": "The crystal's structure or ground state is in some doubt; see the notes after the results.", "values": {"mean_charges_e": {"Hf": 1.33, "Zr": 1.34, "V": 0.51, "As": -1.85}, "mean_basin_volumes_Å3": {"Hf": 15.5, "Zr": 15.1, "V": 12.3, "As": 22.1}}, "structure": {"cell": {"a": 3.754, "c": 14.117}, "sites": [["Hf", "2a", 0, 0, 0], ["Zr", "2a", 0, 0, 0.348], ["V", "4b", 0, 0.5, 0.1732], ["As", "2a", 0, 0, 0.5454], ["As", "2a", 0, 0, 0.8014]], "relaxed_in": "r²SCAN", "starting_structure": "a calculated one from the Open Quantum Materials Database"}, "ground_state": {"method": "r²SCAN", "program": "our DFT code", "energy_above_hull_meV_per_atom": 7, "magnetic_order": "antiferromagnetic"}, "notes_on_the_results": {"notes": ["The remaining notes are on the crystal's structure and ground state.", "Only some starts reach its moments, and DFT often gives such a metal moments that the real one lacks, so this one's may not be real."]}, "run_times": {"this_property": ["Our DFT code, r²SCAN single point with Bader charges (6 atoms, 1,125 k-points, spin-polarised): 75 s on 16 vCPUs (AMD EPYC)."]}}